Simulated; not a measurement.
{"formula": "BaMgPdGe2", "space_group": "I-4m2", "property": "Bader charges", "method": {"name": "r²SCAN, with Bader's analysis of the density", "program": "our DFT code", "known_error": "In our tests on over 100 crystals, our DFT code's and VASP's mean charges of an element differed by 0.01 e in the median, and by about 0.3 e at most, in perchlorates, where our DFT code's match a calculation with all the electrons."}, "notes": ["A Bader charge is not an oxidation state: in a salt it's usually smaller, and in an alloy it also counts how the atoms share the space.", "Our own script averages the atoms' charges, and gives any maximum of the density on a bond between two like atoms of a non-metal or metalloid to those atoms.", "Electrons between the atoms, as in an electride, count as an atom's unless the density has a maximum there."], "structure": {"cell": {"a": 4.493, "c": 11.101}, "sites": [["Ba", "2a", 0, 0, 0], ["Mg", "2c", 0, 0.5, 0.25], ["Pd", "2d", 0, 0.5, 0.75], ["Ge", "4e", 0, 0, 0.3818]], "relaxed_in": "r²SCAN", "starting_structure": "a calculated one from the Alexandria database"}, "values": {"mean_charges_e": {"Ba": 1.22, "Mg": 1.54, "Pd": -0.74, "Ge": -1.01}, "mean_basin_volumes_Å3": {"Ba": 25.7, "Mg": 6.8, "Pd": 24.4, "Ge": 27.6}}, "ground_state": {"method": "r²SCAN", "program": "our DFT code", "energy_above_hull_meV_per_atom": 63, "magnetic_order": "none"}, "run_times": {"this_property": ["Our DFT code, r²SCAN single point with Bader charges (5 atoms, 864 k-points): 23 s on 4 vCPUs (AMD EPYC)."]}}